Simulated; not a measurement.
{"formula": "KTb(SeO4)2", "space_group": "P-3", "property": "Bader charges", "method": {"name": "r²SCAN, with Bader's analysis of the density", "program": "our DFT code", "known_error": "In our tests on ten compounds of lanthanides with 4f in the core, our DFT code's charge on the lanthanide was 0.03 to 0.08 e higher than VASP's, and no other element's differed by more."}, "notes": ["Sites are numbered by element in the order of the structure's list, and are given only where an element's atoms differ by 0.05 e or more.", "A Bader charge is not an oxidation state: in a salt it's usually smaller, and in an alloy it also counts how the atoms share the space.", "Our own script averages the atoms' charges, and gives any maximum of the density on a bond between two like atoms of a non-metal or metalloid to those atoms.", "The remaining notes are on the crystal's structure and ground state.", "Tb is calculated as trivalent, with its 4f electrons held in the core, so their moment and levels are left out. Its PAW file is pslibrary's, regenerated with an added f projector that was set by agreement with VASP.", "Tb's filled 4f level can really lie above the anions' bands, and narrow the gap greatly.", "The gap in r²SCAN is usually too narrow, unless a real 4f level lies inside it."], "structure": {"cell": {"a": 5.484, "c": 7.834}, "sites": [["K", "1a", 0, 0, 0], ["Tb", "1b", 0, 0, 0.5], ["Se", "2d", "1/3", "2/3", 0.2434], ["O", "2d", "1/3", "2/3", 0.0378], ["O", "6g", 0.0973, 0.3555, 0.3189]], "relaxed_in": "r²SCAN", "starting_structure": "a calculated one from the Alexandria database"}, "values": {"mean_charges_e": {"K": 0.9, "Tb": 2.34, "Se": 3.03, "O": -1.16}, "charges_of_unlike_sites_e": {"O1": -1.08, "O2": -1.19}, "mean_basin_volumes_Å3": {"K": 20.7, "Tb": 14.3, "Se": 8.5, "O": 18.4}}, "ground_state": {"method": "r²SCAN", "program": "our DFT code", "energy_above_hull_meV_per_atom": 0, "magnetic_order_without_4f_moments": "none"}, "notes_on_the_results": {"notes": ["The basins leave out 2% of the cell, where the density is under 0.001 electrons per bohr³."]}, "run_times": {"this_property": ["Our DFT code, r²SCAN single point with Bader charges (12 atoms, 192 k-points): 24 s on 4 vCPUs (Intel Xeon)."]}}